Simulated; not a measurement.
{"formula": "Rb2SrCd2S4", "space_group": "C2/m", "property": "electric field gradients and quadrupole couplings", "method": {"name": "r²SCAN+rVV10", "program": "dft", "known_error": "In our tests on 74 crystals, 83 quadrupole couplings of various elements lay typically 10% from the measured ones, and within 25% four times in five, though small ones can be far off."}, "notes": ["The gradients are for atoms at rest. Vzz is the tensor's principal value of largest size. A coupling is the size of eQVzz/h, for the isotope's tabulated quadrupole moment Q (Stone, IAEA, INDC(NDS)-0833, 2021). A site's number counts its element's sites in the structure's order.", "The remaining notes are on the crystal's structure and ground state.", "The gap in r²SCAN+rVV10 is typically 20 to 30% too narrow, by our tests."], "values": {"sites": {"Rb": {"Vzz_1e21_V_per_m2": -0.44, "asymmetry": 0.2, "Vzz_axis": "at 55° to its shortest bond (to S)", "isotope": "87Rb", "quadrupole_coupling_size_MHz": 1.41, "highest_NQR_line_MHz": 0.708}, "Sr": {"Vzz_1e21_V_per_m2": 8.0, "asymmetry": 0.18, "isotope": "87Sr", "quadrupole_coupling_size_MHz": 59.0, "highest_NQR_line_MHz": 9.81}, "Cd": {"Vzz_1e21_V_per_m2": -7.76, "asymmetry": 0.55}, "S1": {"Vzz_1e21_V_per_m2": -4.49, "asymmetry": 0.46, "isotope": "33S", "quadrupole_coupling_size_MHz": 7.53, "highest_NQR_line_MHz": 3.89}, "S2": {"Vzz_1e21_V_per_m2": 9.77, "asymmetry": 0.04, "isotope": "33S", "quadrupole_coupling_size_MHz": 16.4, "highest_NQR_line_MHz": 8.2}}}, "structure": {"cell": {"a": 16.087, "b": 4.239, "c": 7.907, "beta": 109.7}, "sites": [["Rb", "4i", 0.1237, 0, 0.543], ["Sr", "2a", 0, 0, 0], ["Cd", "4i", 0.3294, 0, 0.0216], ["S", "4i", 0.2077, 0, 0.18], ["S", "4i", 0.4796, 0, 0.2435]], "relaxed_in": "r²SCAN+rVV10", "starting_structure": "a calculated one from the Alexandria database"}, "ground_state": {"method": "r²SCAN+rVV10", "program": "dft", "energy_above_hull_meV_per_atom": 13, "magnetic_order": "none"}, "run_times": {"this_property": ["r²SCAN+rVV10 single point with electric field gradients (9 atoms, 160 k-points): 29 s on 4 vCPUs (Intel Xeon)."]}}